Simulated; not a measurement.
{"formula": "CuFe3(PO4)4", "space_group": "Pm", "property": "relaxed structure and formation energy", "method": {"name": "r²SCAN+U (U = 2.5 eV on Fe)", "program": "dft", "known_error": "On oxides and halides with a U in our tests, it missed measured formation enthalpies by 0.03 eV per atom and volumes by 1% on average. Its competing phases and elements may have used any of our builds. Put on one zero, their energies agreed within 0.13 meV per atom in nine of ten, but about one magnetic run in fifty ended in another state."}, "notes": ["DFT took every step of the relaxation. No distortion of lower symmetry was looked for, except any that an order of spins or orbitals brings, so the crystal may be unstable against one.", "The hull is built from a list of measured and predicted phases of these elements, in the same method. Most of those were relaxed by a learned potential and then loosely by DFT, which in a few left the potential's cell as it was.", "The energies of the metals with a U, and of O₂, F₂ and Cl₂, each have a shift that is fitted to measured formation enthalpies.", "A label such as Fe1 counts that element's sites, in the structure's order.", "The formation energy is relative to fcc Cu, Fe's fitted energy, black P (measured enthalpies usually start from red P or else from white P, which lies higher) and O₂'s fitted energy.", "r²SCAN binds monovalent Cu in oxides too weakly against divalent Cu and the metal, by about 0.1 eV for each Cu atom in our test against measurement. So it makes Cu₂O unstable against CuO and Cu, though the real one is stable.", "r²SCAN+U can choose the wrong magnetic order, or give one to a crystal that really has none."], "caution": "Some of these results are doubtful; see the notes after them.", "values": {"formation_energy_eV_per_atom": -2.057, "energy_above_hull_meV_per_atom": 30, "band_gap_eV": 0.57, "gap_is_direct": false, "least_direct_gap_eV": 0.69, "density_g_per_cm3": 3.76, "volume_Å3_per_atom": 11.24, "magnetic_order": "ferrimagnetic", "kind_of_order_is_decided_in_this_method": true, "net_moment_μB_per_formula_unit": 3.0, "dimensions_of_bonding": 3, "is_polar": true, "nearest_neighbours_Å": {"P–O": 1.51, "Cu–O": 1.91, "Fe–O": 1.91}, "neighbours": {"Cu": "6 O at 1.91 to 2.12 Å [CuO₆ octahedron, uneven bonds, angles 68 to 113°]", "Fe1, Fe2 and Fe3": "6 O at 1.91 to 2.14 Å [FeO₆ octahedron, uneven bonds, angles 68 to 114°]", "P1, P2, P3 and P4": "4 O at 1.51 to 1.57 Å", "O1, O3, O5, O6, O7 and O8": "1 P at 1.51 to 1.52 Å and 1 Fe at 1.91 to 1.95 Å (P–O–Fe 136 to 139°)", "O2 and O4": "1 P at 1.51 to 1.52 Å and 1 Cu at 1.91 to 1.92 Å (P–O–Cu 133 to 134°)", "O9 and O11": "1 P at 1.57 Å, 1 Cu at 2.04 to 2.12 Å and 1 Fe at 2.03 to 2.10 Å", "O10 and O12": "1 P at 1.57 Å and 2 Fe at 2.03 to 2.14 Å"}, "shortest_distances_of_other_pairs_Å": {"Cu–Fe": 3.77, "Fe–Fe": 3.77}, "lowest_mixture_of_other_formulas": [{"formula": "Cu3Fe4(PO4)6", "space_group": "P-1", "share_of_atoms": 0.385, "formation_energy_eV_per_atom": -2.043, "structure_is_from": "OQMD"}, {"formula": "FePO4", "space_group": "P-1", "share_of_atoms": 0.375, "formation_energy_eV_per_atom": -2.197, "structure_is_from": "the Materials Project"}, {"formula": "CuFe2(P2O7)2", "space_group": "P2_1/c", "share_of_atoms": 0.219, "formation_energy_eV_per_atom": -2.172, "structure_is_from": "the Materials Project"}, {"formula": "O2", "share_of_atoms": 0.021}], "energy_above_that_mixture_meV_per_atom": 30}, "structure": {"cell": {"a": 4.769, "b": 5.774, "c": 9.792, "beta": 90.45}, "sites": [["Cu", "1a", 0.0083, 0, -0.0003], ["Fe", "1a", 0.4121, 0, 0.4968], ["Fe", "1b", 0.5058, 0.5, 0.9535], ["Fe", "1b", 0.9098, 0.5, 0.4491], ["P", "1a", 0.554, 0, 0.8209], ["P", "1a", 0.856, 0, 0.313], ["P", "1b", 0.0636, 0.5, 0.1323], ["P", "1b", 0.3604, 0.5, 0.6311], ["O", "1a", 0.1689, 0, 0.3392], ["O", "1a", 0.2391, 0, 0.8405], ["O", "1a", 0.6174, 0, 0.6694], ["O", "1a", 0.7854, 0, 0.1622], ["O", "1b", 0.1281, 0.5, 0.2839], ["O", "1b", 0.3007, 0.5, 0.7829], ["O", "1b", 0.6728, 0.5, 0.6066], ["O", "1b", 0.7502, 0.5, 0.109], ["O", "2c", 0.2133, 0.2939, 0.0578], ["O", "2c", 0.2111, 0.2938, 0.5563], ["O", "2c", 0.7059, 0.2055, 0.8961], ["O", "2c", 0.7095, 0.2058, 0.39]], "relaxed_in": "r²SCAN+U (U = 2.5 eV on Fe)", "before_relaxation": {"source": "a calculated one from the Materials Project", "space_group": "Pm", "cell": {"a": 4.851, "b": 5.911, "c": 9.919, "beta": 90.03}, "sites": [["Cu", "1a", 0, 0, 0], ["Fe", "1a", 0.4264, 0, 0.4968], ["Fe", "1b", 0.4861, 0.5, 0.9517], ["Fe", "1b", 0.923, 0.5, 0.4501], ["P", "1a", 0.5321, 0, 0.8222], ["P", "1a", 0.8748, 0, 0.3163], ["P", "1b", 0.0382, 0.5, 0.1269], ["P", "1b", 0.3741, 0.5, 0.6283], ["O", "1a", 0.1868, 0, 0.3397], ["O", "1a", 0.2175, 0, 0.8356], ["O", "1a", 0.608, 0, 0.672], ["O", "1a", 0.7944, 0, 0.1681], ["O", "1b", 0.109, 0.5, 0.2773], ["O", "1b", 0.3007, 0.5, 0.7781], ["O", "1b", 0.6859, 0.5, 0.6076], ["O", "1b", 0.7264, 0.5, 0.1073], ["O", "2c", 0.1889, 0.2993, 0.0519], ["O", "2c", 0.2293, 0.2973, 0.5529], ["O", "2c", 0.6739, 0.2039, 0.8969], ["O", "2c", 0.7303, 0.2023, 0.3944]]}}, "notes_on_the_results": {"notes": ["Through its 6 O, Cu shares an edge with 1 P, and corners with 4 Fe and 4 P. Through their 6 O, Fe1 and Fe3 each share an edge with 1 P, and corners with 4 Fe (Fe–O–Fe 130°) and 4 P. Through its 6 O, Fe2 shares an edge with 1 P, and corners with 4 Cu and 4 P. Through its 4 O, each P shares edges with 0 to 1 Cu and 0 to 1 Fe, and corners with 0 to 2 Cu and 2 to 4 Fe.", "Started from a learned potential's guess instead, DFT ends with 7 of the 24 atoms over 0.15 Å from the places that are given, by up to 0.48 Å for Cu, in a cell that is strained by up to 4%, and with other spins. That is 83 meV higher for all 24 atoms together.", "The FePO₄ in the mixture lies 17 meV per atom below a measured form, which is in space group P3_121 (COD 1518115).", "No other structure of this formula was found to lie lower.", "Occupations of the d shells' natural orbitals, out of 1 for each spin, with U = 2.5 eV on Fe: Fe1, majority 1.00 × 2, 0.99 × 3 and minority 0.23, 0.21, 0.10 × 2, 0.09; Fe2, majority 1.00, 0.99 × 2, 0.98 × 2 and minority 0.24, 0.21, 0.11 × 2, 0.09; Fe3, majority 1.00 × 2, 0.99 × 3 and minority 0.24, 0.21, 0.10, 0.09 × 2.", "The band gap runs from the top of the valence bands at the zone-boundary point k = (0, 0.5, 0) in the minority spin to the bottom of the conduction bands at the zone-boundary point k = (0, 0.5, 0.5) in the other. The least direct gap within one spin lies at a point near k = (0.03, 0.5, −0.36). Here k is in the reciprocal axes of the conventional cell.", "The crystal has moments on Cu, which has no U, and in our tests on such compounds the gap in r²SCAN+U was typically a third of HSE06's."]}, "run_times": {"relaxation_and_ground_state": ["The learned potential PET-OMat, first guess at the structure, which DFT may not use (24 atoms): 22 s on 4 vCPUs (AMD EPYC).", "r²SCAN+U single point, 6 runs (24 atoms): from 32 s (72 k-points, light settings) to 46 s (36 k-points, spin-polarised) on 4 vCPUs (AMD EPYC), summing to 3.7 min.", "r²SCAN+U single point, 89 runs (spin-polarised): from 9 s (48 atoms, 12 k-points, light settings) to 96 s (48 atoms, 84 k-points) on 16 vCPUs (AMD EPYC), summing to 42 min.", "r²SCAN+U search for the lowest filling of the orbitals, 2 runs (24 atoms, 12 k-points, spin-polarised, light settings): 91 s to 3.6 min each on 4 vCPUs (AMD EPYC).", "r²SCAN+U search for the lowest filling of the orbitals (48 atoms, 9 k-points, spin-polarised, light settings): 28 s on 16 vCPUs (AMD EPYC).", "r²SCAN+U relaxation, 7 runs (spin-polarised): from 33 s (24 atoms, 48 k-points, 6 steps) to 53 s (48 atoms, 40 k-points, 6 steps) on 16 vCPUs (AMD EPYC), summing to 4.5 min.", "r²SCAN+U single point, 2 runs (24 atoms): 92 s (72 k-points, light settings) and 1.7 min (36 k-points, spin-polarised) on 4 vCPUs (AMD EPYC).", "r²SCAN+U single point with band energies, 2 runs (24 atoms, 168 k-points, spin-polarised): 43 s (bands at 47 k-points) and 66 s (bands at 162 k-points) on 16 vCPUs (AMD EPYC).", "Together these used 14 vCPU-hours."]}}